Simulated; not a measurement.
{"formula": "Ag2Al2TeS3", "space_group": "C2", "property": "spontaneous polarisation and its reversal", "method": {"name": "r²SCAN, with a search for a non-polar structure from which the Berry phase could be followed, at 0 K", "program": "The DFT code, with our own scripts for that search", "known_error": "The error of these figures isn't known, since our tests against measurement counted no such run."}, "notes": ["Of five far references that were found, DFT was given only the two that a learned potential, PET-OMat, chose after relaxing each itself. No value here is the potential's.", "References were sought only in the crystal's primitive cell. An antipolar order that needs a larger cell wasn't tried, and could lie far lower, even below the crystal.", "The search can miss a real ferroelectric, as in our tests it did NaNO₂, which reverses by turning its groups.", "The values leave out spin–orbit coupling.", "The remaining notes are on the crystal's structure and ground state.", "r²SCAN puts Cu's and Ag's filled d levels too high, so such a compound's gap is typically 0.6 to 1.1 eV too narrow, and can close."], "caution": "Some of these results are doubtful; see the notes after them.", "values": {"spontaneous_polarisation_μC_per_cm2": null, "switching_barrier_upper_bound_meV_per_atom": null, "polar_well_depth_upper_bound_meV_per_atom": null, "ideal_switching_field_upper_bound_MV_per_cm": null}, "structure": {"cell": {"a": 12.043, "b": 5.796, "c": 6.028, "beta": 117.45}, "sites": [["Ag", "4c", 0.1412, 0, 0.8708], ["Al", "4c", 0.1313, 0.544, 0.3967], ["Te", "2a", 0, 0.3008, 0], ["S", "2b", 0, 0.7446, 0.5], ["S", "4c", 0.2496, 0.2874, 0.6989]], "relaxed_in": "r²SCAN", "starting_structure": "a calculated one from the Open Quantum Materials Database"}, "ground_state": {"method": "r²SCAN", "program": "dft", "energy_above_hull_meV_per_atom": 49, "magnetic_order": "none"}, "notes_on_the_results": {"notes": ["This run failed a check, so its figures are only in these notes, as calculated, and aren't given as values. The non-polar structure that was found is so distant that, without a firm path to it, it says little of the polar well.", "No polarisation or barrier is given. The reference is a non-polar structure halfway to the reversed crystal, but it has no gap, or one under 0.15 eV, in r²SCAN (whose gaps are usually too narrow). Each atom is taken straight to a nearby place of its kind in the reversed copy, so routes on which a group turns far, and most on which layers slide, aren't tried.", "Relaxed with its symmetry held, the reference has space group C2/m, and came out 474 meV per atom above the crystal.", "With its own axes and origin, it has a = 12.566 Å, b = 5.358 Å, c = 6.253 Å and beta = 113.47°, with Ag at 4e (0.25, 0.25, 0), Al at 4i (0.4285, 0, 0.7635), Te at 2a (0, 0, 0), S at 2d (0, 0.5, 0.5) and S at 4i (0.2412, 0, 0.6721).", "The reference lies so high that it says little of how firmly the crystal is polar, and no depth is given for the polar well.", "The search found only far references, which take a large shear, or a shift of over 1.2 Å for some atom or 0.56 Å as a root mean square. A real crystal may well not switch by so long a route."]}, "run_times": {"this_property": ["The learned potential PET-OMat, screening of polarisation-switching paths (8 atoms, 5 paths): 24 s on 4 vCPUs (AMD EPYC).", "r²SCAN relaxation (8 atoms, 60 k-points, 14 steps): 30 s on 4 vCPUs (AMD EPYC).", "r²SCAN relaxation, 3 runs (8 atoms): from 9 s (48 k-points, 4 steps) to 31 s (4×4×4 k-mesh, 24 steps) on 16 vCPUs (AMD EPYC), summing to 57 s.", "r²SCAN single point (8 atoms, 480 k-points): 12 s on 16 vCPUs (AMD EPYC).", "r²SCAN single point (8 atoms, 180 k-points): 18 s on 4 vCPUs (AMD EPYC).", "Together these used 23 vCPU-minutes."]}}